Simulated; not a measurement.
{"formula": "K3Na2LiI6", "space_group": "C2/m", "property": "electric field gradients and quadrupole couplings", "method": {"name": "r²SCAN+rVV10", "program": "dft", "known_error": "In our tests on 74 crystals, 83 quadrupole couplings of various elements lay typically 10% from the measured ones, and within 25% four times in five, though small ones can be far off."}, "notes": ["The gradients are for atoms at rest. Vzz is the tensor's principal value of largest size. A coupling is the size of eQVzz/h, for the isotope's tabulated quadrupole moment Q (Stone, IAEA, INDC(NDS)-0833, 2021). A site's number counts its element's sites in the structure's order.", "Spin–orbit coupling is left out, which can move the gradients at and beside I. In our tests it moved some heavy elements' by next to nothing, and Bi's in Bi₂Se₃ by over half.", "The remaining notes are on the crystal's structure and ground state.", "The gap of a halide in r²SCAN+rVV10 is typically 25 to 35% too narrow, by our tests.", "With spin–orbit coupling a gap in r²SCAN+rVV10 is usually too narrow, so it needn't be nearer the real one than the gap without."], "structure": {"cell": {"a": 8.061, "b": 13.951, "c": 8.239, "beta": 109.05}, "sites": [["K", "2a", 0, 0, 0], ["K", "4g", 0, 0.3298, 0], ["Na", "4h", 0, 0.1656, 0.5], ["Li", "2d", 0, 0.5, 0.5], ["I", "4i", 0.2505, 0, 0.7224], ["I", "8j", 0.2348, 0.3382, 0.7194]], "relaxed_in": "r²SCAN+rVV10", "starting_structure": "a calculated one from the Alexandria database"}, "values": {"sites": {"K1": {"Vzz_1e21_V_per_m2": -0.74, "asymmetry": 0.27, "isotope": "39K", "quadrupole_coupling_size_MHz": 1.08, "highest_NQR_line_MHz": 0.546}, "K2": {"Vzz_1e21_V_per_m2": -0.65, "asymmetry": 0.01, "isotope": "39K", "quadrupole_coupling_size_MHz": 0.944, "highest_NQR_line_MHz": 0.472}, "Na": {"Vzz_1e21_V_per_m2": 0.149, "asymmetry": 0.04, "isotope": "23Na", "quadrupole_coupling_size_MHz": 0.375, "highest_NQR_line_MHz": 0.187}, "Li": {"Vzz_1e21_V_per_m2": 0.009, "asymmetry": 0.15, "isotope": "7Li", "quadrupole_coupling_size_MHz": 0.0083, "highest_NQR_line_MHz": 0.0042}, "I1": {"Vzz_1e21_V_per_m2": 2.25, "asymmetry": 0.36, "Vzz_axis": "towards a neighbouring Li", "isotope": "127I", "quadrupole_coupling_size_MHz": 37.4, "highest_NQR_line_MHz": 11.0}, "I2": {"Vzz_1e21_V_per_m2": 2.39, "asymmetry": 0.24, "Vzz_axis": "towards a neighbouring Li", "isotope": "127I", "quadrupole_coupling_size_MHz": 39.8, "highest_NQR_line_MHz": 11.8}}}, "ground_state": {"method": "r²SCAN+rVV10", "program": "dft", "energy_above_hull_meV_per_atom": 19, "magnetic_order": "none"}, "notes_on_the_results": {"notes": ["By Löwdin's projections, I1's p orbital along the axis of Vzz holds 1.90 electrons, and the two across it 1.91 each on average; I2's p orbital along the axis of Vzz holds 1.90 electrons, and the two across it 1.91 each on average. These counts move charge from anions to cations, so they compare only between sites with like neighbours, and to about 0.03 electron. In our tests an imbalance of under 0.2 electron followed the gradient poorly."]}, "run_times": {"this_property": ["r²SCAN+rVV10 single point with electric field gradients (12 atoms, 100 k-points): 17 s on 16 vCPUs (Intel Xeon).", "r²SCAN+rVV10 single point (12 atoms, 100 k-points): 23 s on 16 vCPUs (Intel Xeon).", "Together these used 11 vCPU-minutes."]}}